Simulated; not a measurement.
{"formula": "ZnBeO2", "space_group": "I-42d", "property": "piezoelectric response", "method": {"name": "r²SCAN, from the Berry phases and stresses of strained cells, the Born charges and the vibrations at Γ, at 0 K", "program": "dft", "known_error": "In our tests of r²SCAN on three crystals like wurtzite, d₃₃ was 2 to 20% from the measured one, and a soft crystal's coefficients, or those whose electrons' and atoms' parts largely cancel, can be much further off."}, "notes": ["The coefficients are the independent ones of one domain, in Voigt's notation, with x along a and y in the plane of a and b. e is for a held strain, and d for a free crystal.", "The remaining notes are on the crystal's structure and ground state.", "The gap in r²SCAN is typically 20 to 30% too narrow, by our tests."], "values": {"largest_longitudinal_e_C_per_m2": 0.65, "largest_longitudinal_d_pC_per_N": 2.6, "largest_shear_d_pC_per_N": 5.7, "size_of_hydrostatic_d_pC_per_N": 0.0, "largest_longitudinal_g_mV_m_per_N": 34.0, "largest_thickness_coupling_k2_percent": 1.6, "largest_shear_thickness_coupling_k2_percent": 3.6, "largest_clamped_film_e31f_C_per_m2": 0.69, "largest_harvesting_figure_GPa": 5.8, "e_C_per_m2": {"e14": 0.5, "e36": 0.69}, "d_pC_per_N": {"d14": 3.9, "d36": 5.7}, "elastic_constants_GPa": {"C11": 279, "C12": 150, "C13": 148, "C33": 216, "C44": 127, "C66": 119}}, "structure": {"cell": {"a": 4.256, "c": 7.915}, "sites": [["Zn", "4a", 0, 0, 0], ["Be", "4b", 0, 0, 0.5], ["O", "8d", 0.312, 0.25, 0.125]], "relaxed_in": "r²SCAN", "starting_structure": "a calculated one from the Materials Project"}, "ground_state": {"method": "r²SCAN", "program": "dft", "energy_above_hull_meV_per_atom": 43, "magnetic_order": "none"}, "notes_on_the_results": {"notes": ["The longitudinal e is largest in size along (x, y, z) = (0.58, 0.58, 0.58), at +0.65 C/m². Of that, −0.73 comes from the electrons with the atoms held, and +1.38 from the atoms' shifts.", "A plate's most nearly longitudinal thickness vibration has a coupling k² of up to 1.6%, with the plate's normal along (x, y, z) = (0.57, 0.57, 0.59). Along it, the static permittivity with the cell held is 8.4, and the stiffness against stretching is 351 GPa. A shear thickness vibration's k² is up to 3.6%, with the normal along (x, y, z) = (0.73, 0.00, 0.69). Its motion is along (x, y, z) = (0.00, 1.00, 0.00), with an e of 0.59 C/m² in size and a stiffness at zero field of 123 GPa. The static permittivity along that normal is 8.6.", "In a film that its substrate holds in the plane, the transverse coefficient e₃₁,f, which is the charge on its faces for a stretch in the plane, is up to 0.69 C/m² in size, with the film's normal along c. With that normal, e₃₁,f is −0.69 C/m² for a stretch along (x, y, z) = (0.71, −0.71, 0.00), against +0.69 for one across that. Of the −0.69, +0.65 comes from the electrons with the atoms held, and −1.34 from the atoms' shifts, to which the vibration at 242 cm⁻¹ (46% O, 37% Zn and 16% Be, by kinetic energy) gives −0.96. The harvesting figure e₃₁,f²/ε is up to 5.8 GPa, with the normal along c, where the film's relative permittivity is 9.2.", "In size, the largest longitudinal d is 2.6 pC/N, along (x, y, z) = (0.58, 0.58, 0.58). The largest voltage coefficient g of a plate with electrodes on its faces, which is d over the free crystal's permittivity, both along its normal, is 34.0 mV m/N, along (x, y, z) = (0.59, 0.59, 0.56). The largest shear coefficient of any cut is 5.7 pC/N in size, with the field along c, and the shear in the plane normal to the field. The crystal isn't polar, so an equal pressure on all sides gives no polarisation."]}, "run_times": {"this_property": ["r²SCAN DFPT Γ-point phonons, permittivity and Born charges with their ground state (8 atoms, 128 k-points, further k-points of its own for the field's response): 15 s on 4 vCPUs (AMD EPYC 9R45).", "r²SCAN single point with Berry-phase polarisation, 5 runs (8 atoms, 6×6×6 k-mesh): 6 to 15 s each on 4 vCPUs, summing to 43 s.", "Together these used 3.9 vCPU-minutes."]}}